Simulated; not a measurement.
{"material": "β-Al₁.₅Ga₀.₅O₃/β-Al₀.₅Ga₁.₅O₃ on β-Al₀.₅Ga₁.₅O₃(010)", "family": "junctions of β-Ga₂O₃'s alloys", "design": {"substrate": "beta-Al0.5Ga1.5O3", "face": "010", "first": "beta-Al1.5Ga0.5O3", "second": "beta-Al0.5Ga1.5O3"}, "junction": "β-Al₁.₅Ga₀.₅O₃/β-Al₀.₅Ga₁.₅O₃ on β-Al₀.₅Ga₁.₅O₃(010)", "structure": "β-gallia", "substrate": "β-Al₀.₅Ga₁.₅O₃", "face": "(010)", "method": {"program": "dft", "version": "0.2.0 for most permittivities and relaxations of superlattices", "settings": "PAW at 520 eV. Each layer is relaxed in r²SCAN as a strained bulk crystal. Its band edges are those of a dielectric-dependent hybrid, which is PBE0 with its share of exact exchange set once to the inverse of the layer's electronic permittivity in r²SCAN. r²SCAN adds the shifts from a finer k-mesh and from spin–orbit coupling. The potentials at the atoms of an r²SCAN superlattice line up the two layers, whose middles are held while the interfaces relax, and the barriers are the mean of its two interfaces'."}, "check_against_measurements": {"summary": "The barrier for electrons was compared with 10 measured junctions of β-(Al,Ga)₂O₃ on β-Ga₂O₃ (Bhuiyan et al., 2020, 2021 and 2023; Wakabayashi et al., 2018), each a valence offset from photoemission plus measured gaps, with up to 52% Al, which was rounded to eighths. Its mean error was 0.07 eV in a value and 0.12 eV in a change between two junctions, but nine of the ten come from one laboratory and are uncertain by 0.15 to 0.2 eV, and four are on (100), which isn't offered here since its calculated value depends by up to 0.2 eV on where the alloy's cell is cut. The barrier for holes, on which the type of alignment rests, failed its check, and the face's effect, alloys with In or more Al, other substrates and the gaps are unchecked.", "properties": {"barrier for electrons": {"bar": "met", "least_change_taken_as_resolved": "0.2 eV"}}, "failed": {"barrier for holes": "an error in a change of 0.133 eV, against a bar of 0.06 and 0.125 for predicting no change"}}, "warnings": "An alloy is one small ordered cell, the interfaces are undoped, and the atoms don't vibrate. Whether a layer could be grown, or would relax its strain, separate or take another structure, is untested.", "definitions": "The barrier for electrons is the second layer's conduction edge less the first's, and that for holes is the first's valence edge less the second's. Of the four methods, the last is the result, and the only one that the check against measurements speaks of. The substrate only sets the lattice in the plane. Strain is positive under tension, against a lattice that in an alloy is interpolated linearly between calculated ones.", "barriers_from_the_first_layer_into_the_second_eV": {"r²SCAN": {"electrons": -0.928, "holes": 0.096}, "HSE06": {"electrons": -0.878, "holes": 0.05}, "dielectric-dependent hybrid": {"electrons": -1.01, "holes": -0.192}, "that hybrid with spin–orbit coupling": {"electrons": -1.01, "holes": -0.192}}, "calculated_alignment": "straddling (type I)", "layers": [{"material": "β-Al₁.₅Ga₀.₅O₃", "is_an_ordered_model_of_an_alloy": true, "strains_along_the_cell_vectors_in_the_plane_percent": [1.66, 1.87], "principal_strains_in_the_plane_percent": [1.64, 1.95], "strain_along_the_growth_percent": -1.19, "mean_bonds_A": {"Al–O": 1.942, "Al–O in tetrahedra": 1.783, "Ga–O in tetrahedra": 1.85}, "electronic_permittivity_r2scan": 3.17, "share_of_exact_exchange": 0.315, "orbitals_of_the_edges_r2scan": {"valence": {"O 2p": 0.979, "Al 3p": 0.01}, "conduction": {"O 2s": 0.289, "O 2p": 0.088, "Al 3s": 0.257, "Al 3p": 0.016, "Ga 4s": 0.338, "Ga 4p": 0.011}}, "gap_eV": {"r²SCAN": 4.227, "HSE06": 5.354, "dielectric-dependent hybrid": 6.784, "that hybrid with spin–orbit coupling": 6.785}, "structure_before_relaxing_A": {"symbols": ["O", "O", "O", "O", "O", "O", "O", "O", "O", "O", "O", "O", "Al", "Al", "Al", "Al", "Al", "Al", "Ga", "Ga"], "cell": [[5.761, 0.0, 0.0], [-2.910677, 11.787965, 0.0], [0.0, 0.0, 2.910831]], "positions": [[0.153448, 1.945014, 0.0], [2.739896, 2.039318, 0.0], [0.036881, 5.846831, 0.0], [2.813442, 5.941134, 0.0], [0.110427, 9.748647, 0.0], [2.696875, 9.842951, 0.0], [4.26878, 0.047152, 1.455416], [1.565766, 3.854665, 1.455416], [4.152213, 3.948968, 1.455416], [-1.30189, 7.838997, 1.455416], [1.284557, 7.933301, 1.455416], [-1.418457, 11.740813, 1.455416], [2.962416, 4.007908, 0.0], [-0.112093, 7.780057, 0.0], [1.343246, 1.886074, 1.455416], [1.507077, 9.901891, 1.455416], [4.318034, 1.060917, 0.0], [-1.467711, 10.727048, 0.0], [-0.012373, 4.833066, 1.455416], [2.862695, 6.954899, 1.455416]]}, "structure_after_relaxing_A": {"symbols": ["O", "O", "O", "O", "O", "O", "O", "O", "O", "O", "O", "O", "Al", "Al", "Al", "Al", "Al", "Al", "Ga", "Ga"], "cell": [[5.761, 0.0, 0.0], [-2.910677, 11.787965, 0.0], [0.0, 0.0, 2.906901]], "positions": [[0.172208, 1.83934, -0.0], [2.764021, 2.012261, 0.0], [0.044659, 5.925891, 0.0], [2.805664, 5.862074, 0.0], [0.086302, 9.775704, 0.0], [2.678115, 9.948625, 0.0], [4.261404, 0.073533, 1.45345], [1.567933, 3.783559, 1.45345], [4.115881, 3.944829, 1.45345], [-1.265559, 7.843136, 1.45345], [1.28239, 8.004406, 1.45345], [-1.411081, 11.714432, 1.45345], [2.924629, 3.976381, 0.0], [-0.074306, 7.811584, 0.0], [1.371791, 1.814563, 1.45345], [1.478532, 9.973402, 1.45345], [4.32765, 1.067733, 0.0], [-1.477327, 10.720232, 0.0], [-0.018378, 4.812423, 1.45345], [2.868701, 6.975542, 1.45345]]}}, {"material": "β-Al₀.₅Ga₁.₅O₃", "is_an_ordered_model_of_an_alloy": true, "strains_along_the_cell_vectors_in_the_plane_percent": [0.0, 0.0], "principal_strains_in_the_plane_percent": [-0.0, 0.0], "strain_along_the_growth_percent": -0.35, "mean_bonds_A": {"Al–O": 1.939, "Ga–O": 1.987, "Ga–O in tetrahedra": 1.842}, "electronic_permittivity_r2scan": 3.55, "share_of_exact_exchange": 0.282, "orbitals_of_the_edges_r2scan": {"valence": {"O 2p": 0.984, "Ga 3d": 0.011}, "conduction": {"O 2s": 0.308, "O 2p": 0.046, "Al 3s": 0.074, "Ga 4s": 0.559, "Ga 4p": 0.012}}, "gap_eV": {"r²SCAN": 3.394, "HSE06": 4.526, "dielectric-dependent hybrid": 5.583, "that hybrid with spin–orbit coupling": 5.583}, "structure_before_relaxing_A": {"symbols": ["O", "O", "O", "O", "O", "O", "O", "O", "O", "O", "O", "O", "Al", "Al", "Ga", "Ga", "Ga", "Ga", "Ga", "Ga"], "cell": [[5.761, 0.0, 0.0], [-2.910677, 11.787965, 0.0], [0.0, 0.0, 3.007]], "positions": [[0.153448, 1.945014, 0.0], [2.739896, 2.039318, 0.0], [0.036881, 5.846831, 0.0], [2.813442, 5.941134, 0.0], [0.110427, 9.748647, 0.0], [2.696875, 9.842951, 0.0], [4.26878, 0.047152, 1.5035], [1.565766, 3.854665, 1.5035], [4.152213, 3.948968, 1.5035], [-1.30189, 7.838997, 1.5035], [1.284557, 7.933301, 1.5035], [-1.418457, 11.740813, 1.5035], [2.962416, 4.007908, 0.0], [-0.112093, 7.780057, 0.0], [1.343246, 1.886074, 1.5035], [1.507077, 9.901891, 1.5035], [4.318034, 1.060917, 0.0], [-1.467711, 10.727048, 0.0], [-0.012373, 4.833066, 1.5035], [2.862695, 6.954899, 1.5035]]}, "structure_after_relaxing_A": {"symbols": ["O", "O", "O", "O", "O", "O", "O", "O", "O", "O", "O", "O", "Al", "Al", "Ga", "Ga", "Ga", "Ga", "Ga", "Ga"], "cell": [[5.761, 0.0, 0.0], [-2.910677, 11.787965, 0.0], [0.0, 0.0, 2.996331]], "positions": [[0.148571, 1.977294, -0.0], [2.762828, 2.112978, -0.0], [0.02595, 5.896006, -0.0], [2.824373, 5.89196, 0.0], [0.087495, 9.674987, 0.0], [2.701752, 9.810671, 0.0], [4.266325, 0.030011, 1.498166], [1.598847, 3.895765, 1.498166], [4.111105, 3.992489, 1.498166], [-1.260782, 7.795476, 1.498166], [1.251476, 7.8922, 1.498166], [-1.416002, 11.757954, 1.498166], [2.954173, 4.044732, -0.0], [-0.10385, 7.743233, 0.0], [1.365793, 1.907407, 1.498166], [1.48453, 9.880558, 1.498166], [4.314434, 1.085655, -0.0], [-1.464111, 10.702311, 0.0], [-0.021219, 4.838561, 1.498166], [2.871541, 6.949404, 1.498166]]}}], "superlattice": {"thicknesses_A": {"β-Al₀.₅Ga₁.₅O₃": 10.5, "β-Al₁.₅Ga₀.₅O₃": 10.2}, "atoms_held": [2, 5, 9, 12, 16, 19, 22, 25, 29, 32, 36, 39, 44, 47, 50, 53, 58, 61, 64, 67, 71, 74, 78, 81, 85, 88, 93, 96, 100, 103, 107, 110, 113, 116, 121, 124, 127, 130, 135, 138], "structure_before_relaxing_A": {"symbols": ["O", "O", "O", "O", "O", "O", "O", "O", "O", "O", "O", "O", "O", "O", "O", "O", "O", "O", "O", "O", "O", "O", "O", "O", "O", "O", "O", "O", "O", "O", "O", "O", "O", "O", "O", "O", "O", "O", "O", "O", "O", "O", "Al", "Al", "Al", "Al", "Al", "Al", "Al", "Ga", "Ga", "Ga", "Ga", "Ga", "Ga", "Ga", "Ga", "Ga", "Ga", "Ga", "Ga", "Ga", "Ga", "Ga", "Ga", "Ga", "Ga", "Ga", "Ga", "Ga", "O", "O", "O", "O", "O", "O", "O", "O", "O", "O", "O", "O", "O", "O", "O", "O", "O", "O", "O", "O", "O", "O", "O", "O", "O", "O", "O", "O", "O", "O", "O", "O", "O", "O", "O", "O", "O", "O", "O", "O", "O", "O", "Al", "Al", "Al", "Al", "Al", "Al", "Al", "Al", "Al", "Al", "Al", "Al", "Al", "Al", "Al", "Al", "Al", "Al", "Al", "Al", "Al", "Ga", "Ga", "Ga", "Ga", "Ga", "Ga", "Ga"], "cell": [[5.761, 0.0, 0.0], [-2.910677, 11.787965, 0.0], [0.0, 0.0, 20.661312]], "positions": [[0.148571, 1.977294, -0.0], [0.148571, 1.977294, 2.996331], [0.148571, 1.977294, 5.992662], [0.148571, 1.977294, 8.988993], [2.762828, 2.112978, 2.996331], [2.762828, 2.112978, 5.992662], [2.762828, 2.112978, 8.988993], [0.02595, 5.896006, -0.0], [0.02595, 5.896006, 2.996331], [0.02595, 5.896006, 5.992662], [0.02595, 5.896006, 8.988993], [2.824373, 5.89196, 2.996331], [2.824373, 5.89196, 5.992662], [2.824373, 5.89196, 8.988993], [0.087495, 9.674987, -0.0], [0.087495, 9.674987, 2.996331], [0.087495, 9.674987, 5.992662], [0.087495, 9.674987, 8.988993], [2.701752, 9.810671, 2.996331], [2.701752, 9.810671, 5.992662], [2.701752, 9.810671, 8.988993], [4.266325, 0.030011, 1.498166], [4.266325, 0.030011, 4.494497], [4.266325, 0.030011, 7.490828], [1.598847, 3.895765, 1.498166], [1.598847, 3.895765, 4.494497], [1.598847, 3.895765, 7.490828], [1.598847, 3.895765, 10.487159], [4.111105, 3.992489, 1.498166], [4.111105, 3.992489, 4.494497], [4.111105, 3.992489, 7.490828], [-1.260782, 7.795476, 1.498166], [-1.260782, 7.795476, 4.494497], [-1.260782, 7.795476, 7.490828], [-1.260782, 7.795476, 10.487159], [1.251476, 7.8922, 1.498166], [1.251476, 7.8922, 4.494497], [1.251476, 7.8922, 7.490828], [-1.416002, 11.757954, 1.498166], [-1.416002, 11.757954, 4.494497], [-1.416002, 11.757954, 7.490828], [-1.416002, 11.757954, 10.487159], [2.954173, 4.044732, -0.0], [2.954173, 4.044732, 2.996331], [2.954173, 4.044732, 5.992662], [2.954173, 4.044732, 8.988993], [-0.10385, 7.743233, 2.996331], [-0.10385, 7.743233, 5.992662], [-0.10385, 7.743233, 8.988993], [1.365793, 1.907407, 1.498166], [1.365793, 1.907407, 4.494497], [1.365793, 1.907407, 7.490828], [1.48453, 9.880558, 1.498166], [1.48453, 9.880558, 4.494497], [1.48453, 9.880558, 7.490828], [1.48453, 9.880558, 10.487159], [4.314434, 1.085655, -0.0], [4.314434, 1.085655, 2.996331], [4.314434, 1.085655, 5.992662], [4.314434, 1.085655, 8.988993], [-1.464111, 10.702311, 2.996331], [-1.464111, 10.702311, 5.992662], [-1.464111, 10.702311, 8.988993], [-0.021219, 4.838561, 1.498166], [-0.021219, 4.838561, 4.494497], [-0.021219, 4.838561, 7.490828], [2.871541, 6.949404, 1.498166], [2.871541, 6.949404, 4.494497], [2.871541, 6.949404, 7.490828], [2.871541, 6.949404, 10.487159], [0.172208, 1.83934, 11.940609], [0.172208, 1.83934, 14.84751], [0.172208, 1.83934, 17.754411], [2.764021, 2.012261, 11.940609], [2.764021, 2.012261, 14.84751], [2.764021, 2.012261, 17.754411], [2.764021, 2.012261, 0.0], [0.044659, 5.925891, 11.940609], [0.044659, 5.925891, 14.84751], [0.044659, 5.925891, 17.754411], [2.805664, 5.862074, 11.940609], [2.805664, 5.862074, 14.84751], [2.805664, 5.862074, 17.754411], [2.805664, 5.862074, 0.0], [0.086302, 9.775704, 11.940609], [0.086302, 9.775704, 14.84751], [0.086302, 9.775704, 17.754411], [2.678115, 9.948625, 11.940609], [2.678115, 9.948625, 14.84751], [2.678115, 9.948625, 17.754411], [2.678115, 9.948625, 0.0], [4.261404, 0.073533, 10.487158], [4.261404, 0.073533, 13.394059], [4.261404, 0.073533, 16.30096], [4.261404, 0.073533, 19.207861], [1.567933, 3.783559, 13.394059], [1.567933, 3.783559, 16.30096], [1.567933, 3.783559, 19.207861], [4.115881, 3.944829, 10.487158], [4.115881, 3.944829, 13.394059], [4.115881, 3.944829, 16.30096], [4.115881, 3.944829, 19.207861], [-1.265559, 7.843136, 13.394059], [-1.265559, 7.843136, 16.30096], [-1.265559, 7.843136, 19.207861], [1.28239, 8.004406, 10.487158], [1.28239, 8.004406, 13.394059], [1.28239, 8.004406, 16.30096], [1.28239, 8.004406, 19.207861], [-1.411081, 11.714432, 13.394059], [-1.411081, 11.714432, 16.30096], [-1.411081, 11.714432, 19.207861], [2.924629, 3.976381, 11.940609], [2.924629, 3.976381, 14.84751], [2.924629, 3.976381, 17.754411], [-0.074306, 7.811584, 11.940609], [-0.074306, 7.811584, 14.84751], [-0.074306, 7.811584, 17.754411], [-0.074306, 7.811584, 0.0], [1.371791, 1.814563, 10.487158], [1.371791, 1.814563, 13.394059], [1.371791, 1.814563, 16.30096], [1.371791, 1.814563, 19.207861], [1.478532, 9.973402, 13.394059], [1.478532, 9.973402, 16.30096], [1.478532, 9.973402, 19.207861], [4.32765, 1.067733, 11.940609], [4.32765, 1.067733, 14.84751], [4.32765, 1.067733, 17.754411], [-1.477327, 10.720232, 11.940609], [-1.477327, 10.720232, 14.84751], [-1.477327, 10.720232, 17.754411], [-1.477327, 10.720232, 0.0], [-0.018378, 4.812423, 10.487158], [-0.018378, 4.812423, 13.394059], [-0.018378, 4.812423, 16.30096], [-0.018378, 4.812423, 19.207861], [2.868701, 6.975542, 13.394059], [2.868701, 6.975542, 16.30096], [2.868701, 6.975542, 19.207861]]}, "structure_after_relaxing_A": {"symbols": ["O", "O", "O", "O", "O", "O", "O", "O", "O", "O", "O", "O", "O", "O", "O", "O", "O", "O", "O", "O", "O", "O", "O", "O", "O", "O", "O", "O", "O", "O", "O", "O", "O", "O", "O", "O", "O", "O", "O", "O", "O", "O", "Al", "Al", "Al", "Al", "Al", "Al", "Al", "Ga", "Ga", "Ga", "Ga", "Ga", "Ga", "Ga", "Ga", "Ga", "Ga", "Ga", "Ga", "Ga", "Ga", "Ga", "Ga", "Ga", "Ga", "Ga", "Ga", "Ga", "O", "O", "O", "O", "O", "O", "O", "O", "O", "O", "O", "O", "O", "O", "O", "O", "O", "O", "O", "O", "O", "O", "O", "O", "O", "O", "O", "O", "O", "O", "O", "O", "O", "O", "O", "O", "O", "O", "O", "O", "O", "O", "Al", "Al", "Al", "Al", "Al", "Al", "Al", "Al", "Al", "Al", "Al", "Al", "Al", "Al", "Al", "Al", "Al", "Al", "Al", "Al", "Al", "Ga", "Ga", "Ga", "Ga", "Ga", "Ga", "Ga"], "cell": [[5.761, 0.0, 0.0], [-2.910677, 11.787965, 0.0], [0.0, 0.0, 20.661312]], "positions": [[0.181008, 1.930375, -0.043566], [0.156578, 1.964461, 2.987707], [0.148571, 1.977294, 5.992662], [0.194146, 1.937565, 9.047547], [2.756493, 2.104754, 2.995257], [2.762828, 2.112978, 5.992662], [2.74279, 2.087758, 9.023608], [0.034302, 5.916687, 0.030898], [0.028084, 5.905337, 3.001108], [0.02595, 5.896006, 5.992662], [0.030585, 5.900422, 8.976636], [2.821423, 5.887471, 3.000259], [2.824373, 5.89196, 5.992662], [2.814564, 5.875187, 8.973496], [0.063245, 9.742801, -0.017666], [0.092182, 9.682303, 3.000893], [0.087495, 9.674987, 5.992662], [0.094505, 9.696787, 8.979832], [2.700886, 9.818246, 2.991268], [2.701752, 9.810671, 5.992662], [2.706689, 9.841848, 8.991465], [4.260734, 0.047454, 1.506133], [4.266325, 0.030011, 4.494497], [4.275261, 0.047644, 7.50022], [1.592948, 3.878345, 1.503038], [1.598847, 3.895765, 4.494497], [1.594682, 3.885509, 7.493563], [1.576158, 3.815712, 10.478105], [4.113709, 3.974095, 1.51193], [4.111105, 3.992489, 4.494497], [4.112848, 3.974214, 7.488821], [-1.264547, 7.817501, 1.51362], [-1.260782, 7.795476, 4.494497], [-1.262117, 7.796631, 7.484392], [-1.265605, 7.818243, 10.451361], [1.259344, 7.922535, 1.490925], [1.251476, 7.8922, 4.494497], [1.253691, 7.898414, 7.491529], [-1.423605, 11.708788, 1.448486], [-1.416002, 11.757954, 4.494497], [-1.409815, 11.760198, 7.486626], [-1.408048, 11.764154, 10.517867], [2.93559, 4.01759, 0.03124], [2.947741, 4.034843, 3.000459], [2.954173, 4.044732, 5.992662], [2.940829, 4.018479, 8.976247], [-0.102361, 7.759723, 3.004895], [-0.10385, 7.743233, 5.992662], [-0.096655, 7.760952, 8.971201], [1.361853, 1.86925, 1.482784], [1.365793, 1.907407, 4.494497], [1.35992, 1.89779, 7.504251], [1.499495, 9.910239, 1.476307], [1.48453, 9.880558, 4.494497], [1.487404, 9.896834, 7.494737], [1.498326, 9.933004, 10.493474], [4.322309, 1.079544, -0.005348], [4.313878, 1.09129, 3.003471], [4.314434, 1.085655, 5.992662], [4.327562, 1.103869, 9.001841], [-1.460974, 10.706914, 2.986491], [-1.464111, 10.702311, 5.992662], [-1.454582, 10.73013, 9.002111], [-0.022582, 4.837009, 1.513111], [-0.021219, 4.838561, 4.494497], [-0.02485, 4.835725, 7.485502], [2.87266, 6.956191, 1.514486], [2.871541, 6.949404, 4.494497], [2.870262, 6.95113, 7.486738], [2.87239, 6.953787, 10.452749], [0.175986, 1.869305, 11.945192], [0.172208, 1.83934, 14.84751], [0.171988, 1.844997, 17.74993], [2.771563, 2.03523, 11.931611], [2.764021, 2.012261, 14.84751], [2.767581, 2.018402, 17.760132], [2.741926, 2.077937, -0.018539], [0.036593, 5.911133, 11.924815], [0.044659, 5.925891, 14.84751], [0.042356, 5.922267, 17.758968], [2.808912, 5.865795, 11.927467], [2.805664, 5.862074, 14.84751], [2.807121, 5.871028, 17.760211], [2.812948, 5.880869, 0.030784], [0.064118, 9.752081, 11.971479], [0.086302, 9.775704, 14.84751], [0.081475, 9.766423, 17.754244], [2.718809, 9.922983, 11.996227], [2.678115, 9.948625, 14.84751], [2.684645, 9.935149, 17.745477], [2.706017, 9.914342, -0.04435], [4.267699, 0.078615, 10.516153], [4.264518, 0.076793, 13.390222], [4.261404, 0.073533, 16.30096], [4.25506, 0.025713, 19.158883], [1.570715, 3.788971, 13.395773], [1.567933, 3.783559, 16.30096], [1.574065, 3.812093, 19.200009], [4.110913, 3.96941, 10.451716], [4.115399, 3.946814, 13.387465], [4.115881, 3.944829, 16.30096], [4.112078, 3.967389, 19.223836], [-1.264, 7.824809, 13.390871], [-1.265559, 7.843136, 16.30096], [-1.263208, 7.824439, 19.222224], [1.261867, 7.927352, 10.473033], [1.27961, 7.996657, 13.394263], [1.28239, 8.004406, 16.30096], [1.278038, 7.99072, 19.213405], [-1.403426, 11.731205, 13.402398], [-1.411081, 11.714432, 16.30096], [-1.412167, 11.730119, 19.214145], [2.931989, 3.995409, 11.924185], [2.924629, 3.976381, 14.84751], [2.926595, 3.994319, 17.762679], [-0.088273, 7.786049, 11.926968], [-0.074306, 7.811584, 14.84751], [-0.079945, 7.801211, 17.759323], [-0.092581, 7.78549, 0.031034], [1.385488, 1.867796, 10.498708], [1.373736, 1.830098, 13.400023], [1.371791, 1.814563, 16.30096], [1.385118, 1.844018, 19.186133], [1.475726, 9.963681, 13.408034], [1.478532, 9.973402, 16.30096], [1.474895, 9.938237, 19.190506], [4.335237, 1.093369, 11.951398], [4.32765, 1.067733, 14.84751], [4.329534, 1.071583, 17.746323], [-1.463491, 10.735798, 11.953173], [-1.477327, 10.720232, 14.84751], [-1.477463, 10.723023, 17.758972], [-1.469526, 10.713345, -0.006726], [-0.017071, 4.816253, 10.453623], [-0.018252, 4.814068, 13.389266], [-0.018378, 4.812423, 16.30096], [-0.017243, 4.819433, 19.224651], [2.864984, 6.972259, 13.388145], [2.868701, 6.975542, 16.30096], [2.866696, 6.974807, 19.223524]]}}, "run_times": ["r²SCAN relaxation of a strained layer in the DFT code, 2 runs (20 atoms): 24 to 26 s each on 16 vCPUs (Intel Xeon).", "r²SCAN bands and permittivity of a strained layer in the DFT code, 2 runs (20 atoms): 60 s each on 16 vCPUs (AMD EPYC).", "r²SCAN, HSE06, dielectric-dependent hybrid and spin–orbit levels of a strained layer in the DFT code, 2 runs (20 atoms): 53 to 65 s each on 16 vCPUs (AMD EPYC).", "r²SCAN relaxation of the superlattice (140 atoms): 152 s on 16 vCPUs (AMD EPYC)."]}